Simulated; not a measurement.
{"material": "amorphous Zn₆₅In₂₅Sn₁₀ oxide", "nominal_atomic_percent": {"In": 11.24, "O": 55.06, "Sn": 4.49, "Zn": 29.21}, "how_its_cells_were_made": "The learned potential PET-MAD-S 1.6 cooled 6 melts of about 99 atoms (starting temperature 2700 to 3300 K) at 60 to 650 K/ps, with its pressure corrected to DFT's, to 45% of their starting temperature, and then to 300 K in a few ps. VASP, in r²SCAN+rVV10 without spin, then relaxed each glass's atoms and volume at 0 K. Springs kept the hot anions from pairing. So fast a quench leaves more disorder than a real glass has, and the composition may really crystallise or unmix.", "cell": "Number 5 of 6. One cell's values scatter about the glass's.", "atoms_in_the_cell": {"In": 12, "O": 55, "Sn": 4, "Zn": 29}, "structure": {"method": "A learned potential's quench, last relaxed in r²SCAN+rVV10 by our DFT code.", "cubic_cell_side_angstrom": 10.761, "positions_angstrom": {"In": [[6.62, 8.13, 6.56], [4.31, 2.74, 7.66], [6.97, 1.9, 2.19], [0.67, 7.36, 3.11], [4.56, 7.35, 1.68], [9.74, 8.68, 5.74], [9.15, 10.25, 8.78], [5.37, 4.9, 4.45], [6.73, 2.44, 9.72], [9.6, 1.26, 5.68], [9.69, 6.4, 8.68], [10.61, 3.04, 3.03]], "O": [[0.62, 5.27, 2.64], [10.35, 8.19, 7.78], [7.82, 6.67, 7.7], [2.4, 8.55, 9.66], [3.12, 6.11, 0.84], [5.8, 5.87, 2.6], [3.41, 4.34, 4.05], [2.72, 1.06, 10.27], [10.59, 9.22, 3.56], [3.17, 5.81, 8.53], [8.01, 9.52, 1.86], [7.9, 3.77, 8.58], [9.91, 3.36, 5.0], [0.33, 10.35, 9.48], [0.56, 5.62, 9.99], [8.6, 6.25, 10.52], [8.58, 6.35, 2.26], [9.96, 3.56, 1.18], [7.84, 8.24, 4.82], [0.02, 0.65, 1.33], [5.36, 7.59, 8.17], [8.3, 0.98, 10.06], [7.51, 5.15, 5.22], [4.93, 9.35, 0.8], [3.1, 10.11, 4.38], [4.13, 1.8, 5.69], [7.9, 8.93, 9.98], [10.25, 6.78, 4.87], [1.31, 1.71, 3.71], [6.08, 0.28, 3.35], [2.39, 3.31, 1.23], [5.06, 8.6, 3.33], [5.89, 1.17, 0.55], [0.15, 7.89, 1.01], [7.17, 3.54, 0.84], [2.6, 8.11, 6.55], [2.37, 10.72, 7.65], [7.56, 1.66, 5.87], [6.29, 3.1, 3.76], [10.55, 4.84, 7.52], [4.76, 3.47, 9.75], [2.74, 7.28, 3.39], [5.06, 6.8, 5.51], [0.1, 10.42, 5.81], [8.09, 9.78, 7.04], [10.17, 1.41, 7.67], [8.87, 1.56, 3.24], [5.66, 1.29, 8.28], [5.3, 9.72, 6.05], [2.43, 10.0, 1.64], [2.26, 2.94, 7.87], [5.37, 4.28, 6.69], [0.23, 2.67, 9.69], [3.83, 1.55, 2.41], [5.78, 6.4, 10.75]], "Sn": [[7.14, 5.46, 1.14], [4.24, 10.38, 2.57], [1.34, 1.29, 8.71], [3.72, 8.19, 4.9]], "Zn": [[2.6, 4.93, 2.43], [3.36, 10.02, 10.5], [1.68, 7.06, 10.66], [3.5, 7.9, 8.28], [8.88, 8.08, 0.83], [10.38, 5.09, 5.66], [3.63, 0.0, 6.27], [6.96, 9.29, 3.49], [9.52, 10.56, 2.56], [10.09, 5.55, 1.09], [7.93, 3.32, 4.79], [1.03, 3.9, 0.12], [9.65, 3.16, 8.31], [5.82, 1.5, 4.86], [7.22, 4.85, 7.18], [1.2, 10.52, 4.17], [4.03, 2.29, 0.43], [1.6, 4.72, 8.27], [1.89, 1.32, 1.64], [6.82, 10.2, 0.29], [4.55, 5.92, 7.21], [3.12, 2.46, 4.11], [9.71, 1.85, 0.23], [8.33, 6.48, 4.13], [0.74, 9.74, 0.55], [6.61, 0.28, 7.02], [6.86, 7.37, 9.4], [1.26, 9.15, 7.89], [4.19, 5.25, 10.15]]}}, "density": {"method": "The volume that VASP's r²SCAN+rVV10 gave after the learned potential's quench.", "known_error": "It was 4% from the measured density (root mean square) in 45 oxide glasses and dense films.", "g_per_cm3": 6.17}, "thermal_conductivity": {"method": "Calculated by the harmonic theory of Allen and Feldman, in r²SCAN+rVV10 without spin, by our plane-wave PAW DFT code. That relaxed the cell's atoms again at its volume, to 0.003 eV/Å, and found its force constants by perturbation theory, at 500 eV and Γ. They were interpolated to 4×4×4 wavevectors, with the long-ranged forces of the Born charges. A mode's diffusivity sums its couplings to the others by the heat flux, and we gave that sum's delta function a Gaussian's standard deviation of 0.92 meV, which is four spacings of the lower half of the modes. The modes have Bose–Einstein statistics, and the structure is frozen at every temperature. Anharmonicity, the long free paths of sound waves, any electrons' heat and a film's interfaces are left out.", "known_error": "It usually reads low, and it failed its check on films. For about 55 bulk oxide glasses at room temperature, it gave a median 0.8 of the measured value, and 0.65 to 1.1 for eight in ten. About a quarter of those were measured as diffusivities, which we multiplied by our own heat capacities. For 19 oxide and nitride films the median was 0.8 too, but that range was 0.5 to 1.6, and it predicted the changes between one laboratory's films no better than assuming none. In–Zn and In–Ga–Zn oxides read 0.45 to 0.75, and no oxide of Hf or Zr could be checked. Other temperatures are nearly unchecked, and the cold values can be much lower still, as Si₃N₄'s was at 100 K.", "at_300_k_w_per_m_k": 0.773, "along_x_y_and_z_at_300_k_w_per_m_k": [0.807, 0.764, 0.749], "by_temperature_w_per_m_k": {"100 K": 0.45, "150 K": 0.582, "200 K": 0.672, "250 K": 0.732, "300 K": 0.773, "400 K": 0.822, "500 K": 0.849, "600 K": 0.864}}, "dielectric_response": {"method": "Perturbation theory in r²SCAN+rVV10 by our DFT code, on a shifted 2×2×2 mesh, with the ions' part from the harmonic modes at Γ. One soft mode can dominate that part in a cell.", "known_error": "These weren't themselves checked against measurements. In 356 oxide cells both constants were a median 2% above those of a method in VASP, whose static constant erred by about 25% against measured oxides. That one was 1.6 to 1.8 times too high for five of nine films with much La or Zr, and only 0.4 to 0.6 of the four highest measured constants, those of Nb₂O₅, SrTa₂O₆, LaLuO₃ and a bismuth borate.", "electronic_dielectric_constant": 4.45, "static_dielectric_constant": 15.2, "mean_born_charges_e": {"In": 3.25, "O": -2.11, "Sn": 3.92, "Zn": 2.12}}, "notes_on_the_results": {"remarks": ["1 of the 6 melts showed Bragg peaks at first, and ended amorphous only when cooled again, faster."]}, "run_times": ["r²SCAN+rVV10 relaxation, perturbation theory with a field and Allen–Feldman sums in our DFT code (100 atoms): 663 s on 16 vCPUs (AMD EPYC)."]}